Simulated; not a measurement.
{"material": "amorphous Ga₀.₇Zr₀.₃O₁.₄₁N₀.₁₆ on GaN", "family": "amorphous insulators on GaN and silicon carbide", "design": {"channel": "GaN", "host": "Ga", "guest": "Zr", "share": 0.3, "nitrogen": 0.1}, "what": "one periodic stack of amorphous Ga₀.₇Zr₀.₃O₁.₄₁N₀.₁₆ and GaN(0001), with two interfaces", "formula": "Ga152Zr14H18N128O73", "method": "Quenched from the melt with the learned potential PET-MAD, and partly relaxed in r²SCAN with the channel's inner planes held. The barriers use this stack's line-up, HSE06 edges for the channel, and dielectric-dependent PBE0 edges for the vibrating glass. The channel is two mirrored halves, whose backs are capped with hydrogen and face each other across a gap.", "check_against_measurements": {"summary": "Barriers for holes were compared with 18 photoemission values from three groups, mostly of simple oxides on GaN. A change of insulator within one group's values was 0.63 eV off, against 1.03 eV for predicting no change, but among the metal oxides alone it was hardly better than predicting no change. Barriers for electrons failed the same check (1.6 eV off, no better than no change), and oxynitrides, the interface's own dipole and the other properties are unchecked.", "properties": {"barrier for holes": {"bar": "missed, with an error in a change of 0.63 eV, where 0.5 was allowed and predicting no change gives 1.03", "least_change_taken_as_resolved": "0.65 eV"}}, "failed": {"barrier for electrons": "an error in a change of 1.63 eV, against a bar of 0.50 and 1.60 for predicting no change"}}, "known_limit": "Against 12 measured cases on GaN and SiC, ten of this method's conduction edges were within about 0.8 eV, as often high as low. MgO's was about 3 eV too low, and that of an oxide of Al and Ti 1.5 eV too high. So a change in the barrier for electrons between insulators was no better than predicting none.", "caveats": ["By our own rule, a cell is partly crystallised if its cations' strongest Bragg peak is over half a perfect crystal's. Glassy ones have 0.15 to 0.4 of it, and some lie between.", "The hybrid's gaps of these glasses can miss those of real films by about 2 eV either way. Silica's is 9.9 eV against a measured 8.9 (Afanas'ev and Stesmans, 2000), and MgO's barriers on GaN are 2.3 eV for holes and 0.1 for electrons, against a measured 1.2 and 2.8 (Supardan and colleagues, 2019)."], "against_photoemission": "This very pair wasn't compared. In the check's Ga₂O₃ on GaN, the insulator's conduction edge over the channel's valence edge is 0.38 eV below one group's measured value, and the barrier for holes is within 0.1 eV of one group's measured value. Nitrogen moves the valence edge, and this design may miss by another amount.", "quench_ps": 13.8, "partly_crystallised": false, "strongest_bragg_peak_of_the_cations": 0.227, "barriers_ev": {"electrons": 0.817, "holes": 0.716}, "r2scan_gap_at_one_k_point_ev": 1.856, "largest_force_left_ev_angstrom": 0.114, "structure_from_learned_potential": {"lattice_angstrom": [[9.567, 5.524, 0.0], [-9.567, 5.524, 0.0], [0.0, 0.0, 46.246]], "sites_fractional": [["Ga", 0.9975, 0.4962, 0.6074], ["Ga", 0.164, 0.8308, 0.6068], ["Ga", 0.9931, 0.9986, 0.6042], ["Ga", 0.1611, 0.329, 0.6085], ["Ga", 0.3296, 0.6662, 0.6075], ["Ga", 0.3293, 0.1655, 0.6045], ["Ga", 0.4962, 0.5003, 0.6062], ["Ga", 0.6604, 0.8313, 0.6061], ["Ga", 0.4975, 0.9982, 0.602], ["Ga", 0.6631, 0.3307, 0.605], ["Ga", 0.8344, 0.6685, 0.6085], ["Ga", 0.8293, 0.1664, 0.6095], ["N", 0.163, 0.6633, 0.5931], ["N", 0.3277, 0.9982, 0.592], ["N", 0.1624, 0.1659, 0.5923], ["N", 0.3272, 0.4975, 0.594], ["N", 0.4949, 0.828, 0.5916], ["N", 0.4971, 0.3339, 0.5923], ["N", 0.6665, 0.665, 0.5935], ["N", 0.8259, 0.9999, 0.5928], ["N", 0.6663, 0.167, 0.5917], ["N", 0.8317, 0.5005, 0.5942], ["N", 0.9984, 0.8324, 0.5928], ["N", 0.9969, 0.3307, 0.5936], ["Ga", 0.1664, 0.666, 0.5508], ["Ga", 0.3317, 0.9994, 0.5499], ["Ga", 0.166, 0.1673, 0.5502], ["Ga", 0.3319, 0.4994, 0.5511], ["Ga", 0.4993, 0.8316, 0.5499], ["Ga", 0.4999, 0.3338, 0.5502], ["Ga", 0.6673, 0.6664, 0.5509], ["Ga", 0.8317, 0.0007, 0.5507], ["Ga", 0.6682, 0.1673, 0.55], ["Ga", 0.8338, 0.5007, 0.5511], ["Ga", 0.9999, 0.8327, 0.5506], ["Ga", 0.9995, 0.3326, 0.5513], ["N", 0.0, 0.5, 0.5367], ["N", 0.1667, 0.8333, 0.5367], ["N", 0.0, 0.0, 0.5367], ["N", 0.1667, 0.3333, 0.5367], ["N", 0.3333, 0.6667, 0.5367], ["N", 0.3333, 0.1667, 0.5367], ["N", 0.5, 0.5, 0.5367], ["N", 0.6667, 0.8333, 0.5367], ["N", 0.5, 0.0, 0.5367], ["N", 0.6667, 0.3333, 0.5367], ["N", 0.8333, 0.6667, 0.5367], ["N", 0.8333, 0.1667, 0.5367], ["Ga", 0.0, 0.5, 0.4944], ["Ga", 0.1667, 0.8333, 0.4944], ["Ga", 0.0, 0.0, 0.4944], ["Ga", 0.1667, 0.3333, 0.4944], ["Ga", 0.3333, 0.6667, 0.4944], ["Ga", 0.3333, 0.1667, 0.4944], ["Ga", 0.5, 0.5, 0.4944], ["Ga", 0.6667, 0.8333, 0.4944], ["Ga", 0.5, 0.0, 0.4944], ["Ga", 0.6667, 0.3333, 0.4944], ["Ga", 0.8333, 0.6667, 0.4944], ["Ga", 0.8333, 0.1667, 0.4944], ["N", 0.1667, 0.6667, 0.4805], ["N", 0.3333, 1.0, 0.4805], ["N", 0.1667, 0.1667, 0.4805], ["N", 0.3333, 0.5, 0.4805], ["N", 0.5, 0.8333, 0.4805], ["N", 0.5, 0.3333, 0.4805], ["N", 0.6667, 0.6667, 0.4805], ["N", 0.8333, 1.0, 0.4805], ["N", 0.6667, 0.1667, 0.4805], ["N", 0.8333, 0.5, 0.4805], ["N", 0.0, 0.8333, 0.4805], ["N", 1.0, 0.3333, 0.4805], ["Ga", 0.1667, 0.6667, 0.4382], ["Ga", 0.3333, 1.0, 0.4382], ["Ga", 0.1667, 0.1667, 0.4382], ["Ga", 0.3333, 0.5, 0.4382], ["Ga", 0.5, 0.8333, 0.4382], ["Ga", 0.5, 0.3333, 0.4382], ["Ga", 0.6667, 0.6667, 0.4382], ["Ga", 0.8333, 1.0, 0.4382], ["Ga", 0.6667, 0.1667, 0.4382], ["Ga", 0.8333, 0.5, 0.4382], ["Ga", 0.0, 0.8333, 0.4382], ["Ga", 1.0, 0.3333, 0.4382], ["N", 0.0, 0.5, 0.4244], ["N", 0.1667, 0.8333, 0.4244], ["N", 0.0, 0.0, 0.4244], ["N", 0.1667, 0.3333, 0.4244], ["N", 0.3333, 0.6667, 0.4244], ["N", 0.3333, 0.1667, 0.4244], ["N", 0.5, 0.5, 0.4244], ["N", 0.6667, 0.8333, 0.4244], ["N", 0.5, 0.0, 0.4244], ["N", 0.6667, 0.3333, 0.4244], ["N", 0.8333, 0.6667, 0.4244], ["N", 0.8333, 0.1667, 0.4244], ["Ga", 0.0, 0.5, 0.3821], ["Ga", 0.1667, 0.8333, 0.3821], ["Ga", 0.0, 0.0, 0.3821], ["Ga", 0.1667, 0.3333, 0.3821], ["Ga", 0.3333, 0.6667, 0.3821], ["Ga", 0.3333, 0.1667, 0.3821], ["Ga", 0.5, 0.5, 0.3821], ["Ga", 0.6667, 0.8333, 0.3821], ["Ga", 0.5, 0.0, 0.3821], ["Ga", 0.6667, 0.3333, 0.3821], ["Ga", 0.8333, 0.6667, 0.3821], ["Ga", 0.8333, 0.1667, 0.3821], ["N", 0.1667, 0.6667, 0.3682], ["N", 0.3333, 1.0, 0.3682], ["N", 0.1667, 0.1667, 0.3682], ["N", 0.3333, 0.5, 0.3682], ["N", 0.5, 0.8333, 0.3682], ["N", 0.5, 0.3333, 0.3682], ["N", 0.6667, 0.6667, 0.3682], ["N", 0.8333, 1.0, 0.3682], ["N", 0.6667, 0.1667, 0.3682], ["N", 0.8333, 0.5, 0.3682], ["N", 0.0, 0.8333, 0.3682], ["N", 1.0, 0.3333, 0.3682], ["H", 0.3333, 1.0, 0.3462], ["H", 0.1667, 0.1667, 0.3462], ["H", 0.3333, 0.5, 0.3462], ["H", 0.5, 0.8333, 0.3462], ["H", 0.6667, 0.6667, 0.3462], ["H", 0.6667, 0.1667, 0.3462], ["H", 0.8333, 0.5, 0.3462], ["H", 0.0, 0.8333, 0.3462], ["H", 1.0, 0.3333, 0.3462], ["Ga", 0.0074, 0.5059, 0.999], ["Ga", 0.1694, 0.8337, 0.9996], ["Ga", 0.0044, 0.0009, 0.9958], ["Ga", 0.167, 0.3334, 0.0007], ["Ga", 0.3347, 0.6688, 1.0], ["Ga", 0.3364, 0.1712, 0.0008], ["Ga", 0.5019, 0.5021, 0.0018], ["Ga", 0.6729, 0.8308, 0.0018], ["Ga", 0.502, 0.002, 0.0027], ["Ga", 0.6694, 0.3354, 0.0021], ["Ga", 0.8334, 0.6641, 0.9976], ["Ga", 0.8329, 0.169, 0.9969], ["N", 0.1697, 0.6696, 0.0144], ["N", 0.334, 0.0023, 0.0143], ["N", 0.167, 0.1668, 0.0136], ["N", 0.3333, 0.5016, 0.014], ["N", 0.5048, 0.8346, 0.0142], ["N", 0.5022, 0.3357, 0.0151], ["N", 0.671, 0.6643, 0.0148], ["N", 0.8391, 0.0041, 0.0117], ["N", 0.6705, 0.1686, 0.0145], ["N", 0.8391, 0.5025, 0.013], ["N", 0.999, 0.8318, 0.0121], ["N", 0.0003, 0.3349, 0.0128], ["Ga", 0.1669, 0.6671, 0.0561], ["Ga", 0.3328, 0.0001, 0.0563], ["Ga", 0.166, 0.1659, 0.0557], ["Ga", 0.333, 0.5003, 0.0562], ["Ga", 0.5005, 0.833, 0.0563], ["Ga", 0.4999, 0.3333, 0.0567], ["Ga", 0.6679, 0.6661, 0.0565], ["Ga", 0.8356, 0.0019, 0.0549], ["Ga", 0.6683, 0.1671, 0.0564], ["Ga", 0.8349, 0.5014, 0.0557], ["Ga", 0.9994, 0.8333, 0.0548], ["Ga", 0.9995, 0.3334, 0.0554], ["N", 0.0, 0.5, 0.07], ["N", 0.1667, 0.8333, 0.07], ["N", 0.0, 0.0, 0.07], ["N", 0.1667, 0.3333, 0.07], ["N", 0.3333, 0.6667, 0.07], ["N", 0.3333, 0.1667, 0.07], ["N", 0.5, 0.5, 0.07], ["N", 0.6667, 0.8333, 0.07], ["N", 0.5, 0.0, 0.07], ["N", 0.6667, 0.3333, 0.07], ["N", 0.8333, 0.6667, 0.07], ["N", 0.8333, 0.1667, 0.07], ["Ga", 0.0, 0.5, 0.1123], ["Ga", 0.1667, 0.8333, 0.1123], ["Ga", 0.0, 0.0, 0.1123], ["Ga", 0.1667, 0.3333, 0.1123], ["Ga", 0.3333, 0.6667, 0.1123], ["Ga", 0.3333, 0.1667, 0.1123], ["Ga", 0.5, 0.5, 0.1123], ["Ga", 0.6667, 0.8333, 0.1123], ["Ga", 0.5, 0.0, 0.1123], ["Ga", 0.6667, 0.3333, 0.1123], ["Ga", 0.8333, 0.6667, 0.1123], ["Ga", 0.8333, 0.1667, 0.1123], ["N", 0.1667, 0.6667, 0.1262], ["N", 0.3333, 1.0, 0.1262], ["N", 0.1667, 0.1667, 0.1262], ["N", 0.3333, 0.5, 0.1262], ["N", 0.5, 0.8333, 0.1262], ["N", 0.5, 0.3333, 0.1262], ["N", 0.6667, 0.6667, 0.1262], ["N", 0.8333, 1.0, 0.1262], ["N", 0.6667, 0.1667, 0.1262], ["N", 0.8333, 0.5, 0.1262], ["N", 0.0, 0.8333, 0.1262], ["N", 1.0, 0.3333, 0.1262], ["Ga", 0.1667, 0.6667, 0.1685], ["Ga", 0.3333, 1.0, 0.1685], ["Ga", 0.1667, 0.1667, 0.1685], ["Ga", 0.3333, 0.5, 0.1685], ["Ga", 0.5, 0.8333, 0.1685], ["Ga", 0.5, 0.3333, 0.1685], ["Ga", 0.6667, 0.6667, 0.1685], ["Ga", 0.8333, 1.0, 0.1685], ["Ga", 0.6667, 0.1667, 0.1685], ["Ga", 0.8333, 0.5, 0.1685], ["Ga", 0.0, 0.8333, 0.1685], ["Ga", 1.0, 0.3333, 0.1685], ["N", 0.0, 0.5, 0.1823], ["N", 0.1667, 0.8333, 0.1823], ["N", 0.0, 0.0, 0.1823], ["N", 0.1667, 0.3333, 0.1823], ["N", 0.3333, 0.6667, 0.1823], ["N", 0.3333, 0.1667, 0.1823], ["N", 0.5, 0.5, 0.1823], ["N", 0.6667, 0.8333, 0.1823], ["N", 0.5, 0.0, 0.1823], ["N", 0.6667, 0.3333, 0.1823], ["N", 0.8333, 0.6667, 0.1823], ["N", 0.8333, 0.1667, 0.1823], ["Ga", 0.0, 0.5, 0.2246], ["Ga", 0.1667, 0.8333, 0.2246], ["Ga", 0.0, 0.0, 0.2246], ["Ga", 0.1667, 0.3333, 0.2246], ["Ga", 0.3333, 0.6667, 0.2246], ["Ga", 0.3333, 0.1667, 0.2246], ["Ga", 0.5, 0.5, 0.2246], ["Ga", 0.6667, 0.8333, 0.2246], ["Ga", 0.5, 0.0, 0.2246], ["Ga", 0.6667, 0.3333, 0.2246], ["Ga", 0.8333, 0.6667, 0.2246], ["Ga", 0.8333, 0.1667, 0.2246], ["N", 0.1667, 0.6667, 0.2385], ["N", 0.3333, 1.0, 0.2385], ["N", 0.1667, 0.1667, 0.2385], ["N", 0.3333, 0.5, 0.2385], ["N", 0.5, 0.8333, 0.2385], ["N", 0.5, 0.3333, 0.2385], ["N", 0.6667, 0.6667, 0.2385], ["N", 0.8333, 1.0, 0.2385], ["N", 0.6667, 0.1667, 0.2385], ["N", 0.8333, 0.5, 0.2385], ["N", 0.0, 0.8333, 0.2385], ["N", 1.0, 0.3333, 0.2385], ["H", 0.3333, 1.0, 0.2605], ["H", 0.1667, 0.1667, 0.2605], ["H", 0.3333, 0.5, 0.2605], ["H", 0.5, 0.8333, 0.2605], ["H", 0.6667, 0.6667, 0.2605], ["H", 0.6667, 0.1667, 0.2605], ["H", 0.8333, 0.5, 0.2605], ["H", 0.0, 0.8333, 0.2605], ["H", 1.0, 0.3333, 0.2605], ["Ga", 0.1648, 0.9303, 0.7193], ["O", 0.5313, 0.35, 0.6981], ["Ga", 0.2381, 0.2011, 0.8566], ["N", 0.4365, 0.2368, 0.8656], ["O", 0.457, 0.7913, 0.6965], ["O", 0.0488, 0.7067, 0.809], ["Ga", 0.4244, 0.9042, 0.7607], ["Ga", 0.6387, 0.6377, 0.9394], ["O", 0.5966, 0.7761, 0.8306], ["O", 0.5146, 0.0156, 0.9624], ["O", 0.1726, 0.3366, 0.9597], ["O", 0.7858, 0.9606, 0.7034], ["O", 0.4884, 0.5136, 0.8596], ["O", 0.9308, 0.2065, 0.9018], ["O", 0.8495, 0.8539, 0.8018], ["Ga", 0.2194, 0.8657, 0.8178], ["O", 0.9388, 0.4155, 0.8353], ["O", 0.1649, 0.2697, 0.7652], ["Zr", 0.1458, 0.1246, 0.6709], ["O", 0.9903, 0.1758, 0.8156], ["O", 0.6542, 0.505, 0.9125], ["Ga", 0.192, 0.6554, 0.7279], ["O", 0.8435, 0.5601, 0.7046], ["O", 0.3462, 0.6839, 0.6479], ["O", 0.7787, 0.9545, 0.8628], ["O", 0.8458, 0.1973, 0.9573], ["O", 0.1647, 0.9724, 0.7943], ["Ga", 0.643, 0.1533, 0.6611], ["Zr", 0.9651, 0.8007, 0.7821], ["Ga", 0.3018, 0.5014, 0.8828], ["O", 0.6957, 0.0385, 0.8068], ["Ga", 0.5317, 0.5888, 0.824], ["O", 0.5255, 0.9917, 0.8622], ["N", 0.0819, 0.0424, 0.8719], ["Zr", 0.0231, 0.3614, 0.9348], ["Ga", 0.6641, 0.5262, 0.7111], ["O", 0.0015, 0.4966, 0.6483], ["O", 0.9799, 0.9982, 0.6439], ["Ga", 0.4289, 0.0699, 0.8823], ["O", 0.6312, 0.3072, 0.6451], ["O", 0.0367, 0.5273, 0.9587], ["O", 0.3665, 0.6639, 0.8627], ["Ga", 0.9852, 0.2295, 0.7781], ["Zr", 0.0079, 0.6518, 0.673], ["O", 0.849, 0.3768, 0.9176], ["N", 0.8196, 0.1877, 0.6502], ["O", 0.8309, 0.2563, 0.71], ["O", 0.4255, 0.5633, 0.7898], ["O", 0.6525, 0.8081, 0.6459], ["O", 0.5727, 0.1714, 0.9107], ["O", 0.3869, 0.2645, 0.757], ["O", 0.4811, 0.4865, 0.6468], ["O", 0.8424, 0.598, 0.7679], ["Ga", 0.6578, 0.4737, 0.7727], ["O", 0.6563, 0.6663, 0.6914], ["O", 0.6561, 0.3263, 0.9623], ["O", 0.3226, 0.9825, 0.7449], ["O", 0.6597, 0.7963, 0.9625], ["Zr", 0.8859, 0.4394, 0.7362], ["O", 0.5159, 0.0804, 0.6917], ["O", 0.0605, 0.587, 0.7566], ["Ga", 0.128, 0.9061, 0.8827], ["O", 0.3449, 0.708, 0.7524], ["Zr", 0.5265, 0.8498, 0.9418], ["Zr", 0.55, 0.8189, 0.8764], ["Zr", 0.4763, 0.1726, 0.7272], ["O", 0.1629, 0.5021, 0.8037], ["O", 0.3536, 0.4976, 0.7103], ["Ga", 0.2325, 0.1566, 0.7828], ["O", 0.6632, 0.982, 0.9119], ["Zr", 0.3622, 0.8637, 0.672], ["N", 0.1803, 0.7817, 0.7018], ["O", 0.5533, 0.1705, 0.8076], ["N", 0.8834, 0.3304, 0.7753], ["N", 0.345, 0.1809, 0.9587], ["O", 0.0112, 0.9252, 0.6926], ["O", 0.1863, 0.3447, 0.8593], ["O", 0.2746, 0.1082, 0.7022], ["O", 0.3405, 0.7006, 0.9609], ["O", 0.0322, 0.9316, 0.7458], ["O", 0.1347, 0.2997, 0.6489], ["Ga", 0.4889, 0.3316, 0.6598], ["O", 0.5993, 0.4623, 0.81], ["Ga", 0.9376, 0.0679, 0.8826], ["Zr", 0.9863, 0.3168, 0.6758], ["O", 0.2607, 0.9375, 0.8538], ["Ga", 0.7707, 0.4674, 0.936], ["Ga", 0.3261, 0.6593, 0.7948], ["O", 0.3512, 0.3871, 0.9069], ["Ga", 0.7786, 0.9429, 0.8229], ["N", 0.3733, 0.8517, 0.8013], ["Ga", 0.3348, 0.3433, 0.9455], ["Ga", 0.0588, 0.3498, 0.8344], ["Ga", 0.5254, 0.9929, 0.8232], ["Ga", 0.7475, 0.1719, 0.9174], ["O", 0.1725, 0.8126, 0.6467], ["O", 0.0313, 0.0011, 0.9566], ["O", 0.6627, 0.3426, 0.7471], ["O", 0.8789, 0.0826, 0.7525], ["Ga", 0.4937, 0.2808, 0.8264], ["O", 0.1755, 0.5147, 0.91], ["O", 0.2772, 0.0152, 0.9092], ["Zr", 0.463, 0.6339, 0.6775], ["O", 0.384, 0.8167, 0.9099], ["O", 0.8672, 0.6952, 0.6493], ["Zr", 0.8136, 0.8413, 0.6708], ["Zr", 0.3651, 0.4412, 0.7508], ["Ga", 0.6999, 0.1818, 0.7827], ["Ga", 0.5124, 0.4069, 0.8869], ["O", 0.055, 0.1926, 0.6999], ["O", 0.1843, 0.8441, 0.9596], ["Ga", 0.7387, 0.0738, 0.7266], ["O", 0.056, 0.5016, 0.7031], ["N", 0.594, 0.0655, 0.7497], ["Ga", 0.96, 0.0273, 0.7241], ["O", 0.3098, 0.239, 0.8175], ["O", 0.796, 0.6271, 0.9574], ["O", 0.5628, 0.7096, 0.9117], ["O", 0.5799, 0.5381, 0.7455], ["O", 0.3246, 0.1836, 0.645], ["Ga", 0.9971, 0.513, 0.8005], ["Zr", 0.1923, 0.7033, 0.9278], ["Ga", 0.5027, 0.1671, 0.9468], ["O", 0.0731, 0.7434, 0.902], ["O", 0.4887, 0.4982, 0.9616], ["O", 0.4981, 0.9963, 0.6414], ["Ga", 0.1894, 0.0054, 0.9447]]}, "structure_after_r2scan": {"lattice_angstrom": [[9.567, 5.524, 0.0], [-9.567, 5.524, 0.0], [0.0, 0.0, 46.246]], "sites_fractional": [["Ga", 0.9984, 0.4973, 0.6076], ["Ga", 0.165, 0.8313, 0.607], ["Ga", 0.9941, 0.9993, 0.6045], ["Ga", 0.1617, 0.3297, 0.6089], ["Ga", 0.3307, 0.6669, 0.6078], ["Ga", 0.33, 0.1665, 0.6049], ["Ga", 0.4971, 0.5011, 0.6066], ["Ga", 0.6614, 0.8321, 0.6064], ["Ga", 0.4983, 0.9986, 0.6023], ["Ga", 0.6637, 0.3313, 0.6053], ["Ga", 0.8351, 0.6692, 0.6088], ["Ga", 0.8299, 0.1673, 0.6099], ["N", 0.1641, 0.6641, 0.5931], ["N", 0.3287, 0.9992, 0.5923], ["N", 0.1631, 0.1667, 0.5925], ["N", 0.3281, 0.498, 0.5942], ["N", 0.4959, 0.8287, 0.5917], ["N", 0.4977, 0.3346, 0.5924], ["N", 0.6672, 0.6657, 0.5936], ["N", 0.8269, 0.0007, 0.5929], ["N", 0.6668, 0.1677, 0.5918], ["N", 0.8323, 0.5011, 0.5943], ["N", 0.9993, 0.833, 0.593], ["N", 0.9977, 0.3316, 0.5938], ["Ga", 0.1665, 0.666, 0.551], ["Ga", 0.3318, 0.9995, 0.5501], ["Ga", 0.1661, 0.1674, 0.5504], ["Ga", 0.3319, 0.4995, 0.5513], ["Ga", 0.4994, 0.8316, 0.55], ["Ga", 0.4999, 0.3339, 0.5503], ["Ga", 0.6674, 0.6665, 0.5511], ["Ga", 0.8318, 0.0008, 0.5508], ["Ga", 0.6682, 0.1674, 0.5502], ["Ga", 0.8339, 0.5009, 0.5512], ["Ga", 0.9999, 0.8328, 0.5507], ["Ga", 0.9996, 0.3327, 0.5514], ["N", 0.0, 0.5, 0.5367], ["N", 0.1667, 0.8333, 0.5367], ["N", 0.0, 0.0, 0.5367], ["N", 0.1667, 0.3333, 0.5367], ["N", 0.3333, 0.6667, 0.5367], ["N", 0.3333, 0.1667, 0.5367], ["N", 0.5, 0.5, 0.5367], ["N", 0.6667, 0.8333, 0.5367], ["N", 0.5, 0.0, 0.5367], ["N", 0.6667, 0.3333, 0.5367], ["N", 0.8333, 0.6667, 0.5367], ["N", 0.8333, 0.1667, 0.5367], ["Ga", 0.0, 0.5, 0.4944], ["Ga", 0.1667, 0.8333, 0.4944], ["Ga", 0.0, 0.0, 0.4944], ["Ga", 0.1667, 0.3333, 0.4944], ["Ga", 0.3333, 0.6667, 0.4944], ["Ga", 0.3333, 0.1667, 0.4944], ["Ga", 0.5, 0.5, 0.4944], ["Ga", 0.6667, 0.8333, 0.4944], ["Ga", 0.5, 0.0, 0.4944], ["Ga", 0.6667, 0.3333, 0.4944], ["Ga", 0.8333, 0.6667, 0.4944], ["Ga", 0.8333, 0.1667, 0.4944], ["N", 0.1667, 0.6667, 0.4805], ["N", 0.3333, 1.0, 0.4805], ["N", 0.1667, 0.1667, 0.4805], ["N", 0.3333, 0.5, 0.4805], ["N", 0.5, 0.8333, 0.4805], ["N", 0.5, 0.3333, 0.4805], ["N", 0.6667, 0.6667, 0.4805], ["N", 0.8333, 1.0, 0.4805], ["N", 0.6667, 0.1667, 0.4805], ["N", 0.8333, 0.5, 0.4805], ["N", 0.0, 0.8333, 0.4805], ["N", 1.0, 0.3333, 0.4805], ["Ga", 0.1667, 0.6667, 0.4382], ["Ga", 0.3333, 1.0, 0.4382], ["Ga", 0.1667, 0.1667, 0.4382], ["Ga", 0.3333, 0.5, 0.4382], ["Ga", 0.5, 0.8333, 0.4382], ["Ga", 0.5, 0.3333, 0.4382], ["Ga", 0.6667, 0.6667, 0.4382], ["Ga", 0.8333, 1.0, 0.4382], ["Ga", 0.6667, 0.1667, 0.4382], ["Ga", 0.8333, 0.5, 0.4382], ["Ga", 0.0, 0.8333, 0.4382], ["Ga", 1.0, 0.3333, 0.4382], ["N", 0.0, 0.5, 0.4244], ["N", 0.1667, 0.8333, 0.4244], ["N", 0.0, 0.0, 0.4244], ["N", 0.1667, 0.3333, 0.4244], ["N", 0.3333, 0.6667, 0.4244], ["N", 0.3333, 0.1667, 0.4244], ["N", 0.5, 0.5, 0.4244], ["N", 0.6667, 0.8333, 0.4244], ["N", 0.5, 0.0, 0.4244], ["N", 0.6667, 0.3333, 0.4244], ["N", 0.8333, 0.6667, 0.4244], ["N", 0.8333, 0.1667, 0.4244], ["Ga", 0.0, 0.5, 0.3821], ["Ga", 0.1667, 0.8333, 0.3821], ["Ga", 0.0, 0.0, 0.3821], ["Ga", 0.1667, 0.3333, 0.3821], ["Ga", 0.3333, 0.6667, 0.3821], ["Ga", 0.3333, 0.1667, 0.3821], ["Ga", 0.5, 0.5, 0.3821], ["Ga", 0.6667, 0.8333, 0.3821], ["Ga", 0.5, 0.0, 0.3821], ["Ga", 0.6667, 0.3333, 0.3821], ["Ga", 0.8333, 0.6667, 0.3821], ["Ga", 0.8333, 0.1667, 0.3821], ["N", 0.1667, 0.6667, 0.3682], ["N", 0.3333, 1.0, 0.3682], ["N", 0.1667, 0.1667, 0.3682], ["N", 0.3333, 0.5, 0.3682], ["N", 0.5, 0.8333, 0.3682], ["N", 0.5, 0.3333, 0.3682], ["N", 0.6667, 0.6667, 0.3682], ["N", 0.8333, 1.0, 0.3682], ["N", 0.6667, 0.1667, 0.3682], ["N", 0.8333, 0.5, 0.3682], ["N", 0.0, 0.8333, 0.3682], ["N", 1.0, 0.3333, 0.3682], ["H", 0.3333, 1.0, 0.3462], ["H", 0.1667, 0.1667, 0.3462], ["H", 0.3333, 0.5, 0.3462], ["H", 0.5, 0.8333, 0.3462], ["H", 0.6667, 0.6667, 0.3462], ["H", 0.6667, 0.1667, 0.3462], ["H", 0.8333, 0.5, 0.3462], ["H", 0.0, 0.8333, 0.3462], ["H", 1.0, 0.3333, 0.3462], ["Ga", 0.0079, 0.5051, 0.9989], ["Ga", 0.1692, 0.8325, 0.9998], ["Ga", 0.0048, 0.0, 0.9961], ["Ga", 0.1671, 0.3327, 0.0007], ["Ga", 0.335, 0.6684, 0.0], ["Ga", 0.3366, 0.1704, 0.0009], ["Ga", 0.502, 0.5016, 0.0017], ["Ga", 0.6729, 0.83, 0.0016], ["Ga", 0.5024, 0.0013, 0.0028], ["Ga", 0.6697, 0.3351, 0.002], ["Ga", 0.8333, 0.6632, 0.9976], ["Ga", 0.8336, 0.1688, 0.9971], ["N", 0.17, 0.6688, 0.0144], ["N", 0.3343, 0.0014, 0.0143], ["N", 0.1676, 0.1665, 0.0137], ["N", 0.3336, 0.5012, 0.014], ["N", 0.5052, 0.8341, 0.0142], ["N", 0.5026, 0.3353, 0.0151], ["N", 0.6711, 0.6638, 0.0147], ["N", 0.8391, 0.0034, 0.0117], ["N", 0.6709, 0.1684, 0.0145], ["N", 0.8395, 0.5018, 0.013], ["N", 0.9991, 0.8307, 0.0123], ["N", 0.0008, 0.3346, 0.0129], ["Ga", 0.1669, 0.667, 0.0561], ["Ga", 0.3328, 0.0001, 0.0563], ["Ga", 0.1661, 0.166, 0.0558], ["Ga", 0.333, 0.5002, 0.0561], ["Ga", 0.5005, 0.8331, 0.0563], ["Ga", 0.5, 0.3334, 0.0567], ["Ga", 0.6679, 0.6661, 0.0565], ["Ga", 0.8354, 0.0017, 0.0549], ["Ga", 0.6682, 0.1671, 0.0563], ["Ga", 0.835, 0.5014, 0.0556], ["Ga", 0.9993, 0.833, 0.0549], ["Ga", 0.9996, 0.3335, 0.0554], ["N", 0.0, 0.5, 0.07], ["N", 0.1667, 0.8333, 0.07], ["N", 0.0, 0.0, 0.07], ["N", 0.1667, 0.3333, 0.07], ["N", 0.3333, 0.6667, 0.07], ["N", 0.3333, 0.1667, 0.07], ["N", 0.5, 0.5, 0.07], ["N", 0.6667, 0.8333, 0.07], ["N", 0.5, 0.0, 0.07], ["N", 0.6667, 0.3333, 0.07], ["N", 0.8333, 0.6667, 0.07], ["N", 0.8333, 0.1667, 0.07], ["Ga", 0.0, 0.5, 0.1123], ["Ga", 0.1667, 0.8333, 0.1123], ["Ga", 0.0, 0.0, 0.1123], ["Ga", 0.1667, 0.3333, 0.1123], ["Ga", 0.3333, 0.6667, 0.1123], ["Ga", 0.3333, 0.1667, 0.1123], ["Ga", 0.5, 0.5, 0.1123], ["Ga", 0.6667, 0.8333, 0.1123], ["Ga", 0.5, 0.0, 0.1123], ["Ga", 0.6667, 0.3333, 0.1123], ["Ga", 0.8333, 0.6667, 0.1123], ["Ga", 0.8333, 0.1667, 0.1123], ["N", 0.1667, 0.6667, 0.1262], ["N", 0.3333, 1.0, 0.1262], ["N", 0.1667, 0.1667, 0.1262], ["N", 0.3333, 0.5, 0.1262], ["N", 0.5, 0.8333, 0.1262], ["N", 0.5, 0.3333, 0.1262], ["N", 0.6667, 0.6667, 0.1262], ["N", 0.8333, 1.0, 0.1262], ["N", 0.6667, 0.1667, 0.1262], ["N", 0.8333, 0.5, 0.1262], ["N", 0.0, 0.8333, 0.1262], ["N", 1.0, 0.3333, 0.1262], ["Ga", 0.1667, 0.6667, 0.1685], ["Ga", 0.3333, 1.0, 0.1685], ["Ga", 0.1667, 0.1667, 0.1685], ["Ga", 0.3333, 0.5, 0.1685], ["Ga", 0.5, 0.8333, 0.1685], ["Ga", 0.5, 0.3333, 0.1685], ["Ga", 0.6667, 0.6667, 0.1685], ["Ga", 0.8333, 1.0, 0.1685], ["Ga", 0.6667, 0.1667, 0.1685], ["Ga", 0.8333, 0.5, 0.1685], ["Ga", 0.0, 0.8333, 0.1685], ["Ga", 1.0, 0.3333, 0.1685], ["N", 0.0, 0.5, 0.1823], ["N", 0.1667, 0.8333, 0.1823], ["N", 0.0, 0.0, 0.1823], ["N", 0.1667, 0.3333, 0.1823], ["N", 0.3333, 0.6667, 0.1823], ["N", 0.3333, 0.1667, 0.1823], ["N", 0.5, 0.5, 0.1823], ["N", 0.6667, 0.8333, 0.1823], ["N", 0.5, 0.0, 0.1823], ["N", 0.6667, 0.3333, 0.1823], ["N", 0.8333, 0.6667, 0.1823], ["N", 0.8333, 0.1667, 0.1823], ["Ga", 0.0, 0.5, 0.2246], ["Ga", 0.1667, 0.8333, 0.2246], ["Ga", 0.0, 0.0, 0.2246], ["Ga", 0.1667, 0.3333, 0.2246], ["Ga", 0.3333, 0.6667, 0.2246], ["Ga", 0.3333, 0.1667, 0.2246], ["Ga", 0.5, 0.5, 0.2246], ["Ga", 0.6667, 0.8333, 0.2246], ["Ga", 0.5, 0.0, 0.2246], ["Ga", 0.6667, 0.3333, 0.2246], ["Ga", 0.8333, 0.6667, 0.2246], ["Ga", 0.8333, 0.1667, 0.2246], ["N", 0.1667, 0.6667, 0.2385], ["N", 0.3333, 1.0, 0.2385], ["N", 0.1667, 0.1667, 0.2385], ["N", 0.3333, 0.5, 0.2385], ["N", 0.5, 0.8333, 0.2385], ["N", 0.5, 0.3333, 0.2385], ["N", 0.6667, 0.6667, 0.2385], ["N", 0.8333, 1.0, 0.2385], ["N", 0.6667, 0.1667, 0.2385], ["N", 0.8333, 0.5, 0.2385], ["N", 0.0, 0.8333, 0.2385], ["N", 1.0, 0.3333, 0.2385], ["H", 0.3333, 1.0, 0.2605], ["H", 0.1667, 0.1667, 0.2605], ["H", 0.3333, 0.5, 0.2605], ["H", 0.5, 0.8333, 0.2605], ["H", 0.6667, 0.6667, 0.2605], ["H", 0.6667, 0.1667, 0.2605], ["H", 0.8333, 0.5, 0.2605], ["H", 0.0, 0.8333, 0.2605], ["H", 1.0, 0.3333, 0.2605], ["Ga", 0.1664, 0.9321, 0.7194], ["O", 0.5314, 0.3517, 0.6985], ["Ga", 0.2364, 0.1976, 0.8569], ["N", 0.4342, 0.2321, 0.866], ["O", 0.4565, 0.7913, 0.6967], ["O", 0.0475, 0.7052, 0.8091], ["Ga", 0.4252, 0.9057, 0.761], ["Ga", 0.6373, 0.6354, 0.9391], ["O", 0.5963, 0.7693, 0.8312], ["O", 0.5151, 0.0137, 0.9626], ["O", 0.1719, 0.3341, 0.9599], ["O", 0.7861, 0.9601, 0.7041], ["O", 0.4854, 0.5075, 0.8599], ["O", 0.9304, 0.2043, 0.9019], ["O", 0.8496, 0.8529, 0.8015], ["Ga", 0.2188, 0.8632, 0.818], ["O", 0.942, 0.4182, 0.8366], ["O", 0.1667, 0.2704, 0.7654], ["Zr", 0.1461, 0.1258, 0.6712], ["O", 0.9935, 0.1811, 0.8159], ["O", 0.6526, 0.5017, 0.9126], ["Ga", 0.1928, 0.6571, 0.728], ["O", 0.8441, 0.5619, 0.705], ["O", 0.3469, 0.684, 0.6481], ["O", 0.7774, 0.9542, 0.8625], ["O", 0.8469, 0.1969, 0.9575], ["O", 0.1647, 0.971, 0.7946], ["Ga", 0.6439, 0.1535, 0.6615], ["Zr", 0.9655, 0.7996, 0.7821], ["Ga", 0.3023, 0.4996, 0.8832], ["O", 0.6939, 0.0345, 0.8069], ["Ga", 0.527, 0.5819, 0.8242], ["O", 0.5249, 0.9889, 0.8624], ["N", 0.0809, 0.0393, 0.8725], ["Zr", 0.0234, 0.3588, 0.9346], ["Ga", 0.6649, 0.5278, 0.7115], ["O", 0.0013, 0.4981, 0.6484], ["O", 0.9806, 0.9992, 0.6441], ["Ga", 0.4276, 0.0661, 0.8824], ["O", 0.6304, 0.3066, 0.6453], ["O", 0.0375, 0.525, 0.9587], ["O", 0.3666, 0.6611, 0.8629], ["Ga", 0.9875, 0.2325, 0.7784], ["Zr", 0.0076, 0.6526, 0.6733], ["O", 0.8491, 0.375, 0.9179], ["N", 0.8202, 0.1879, 0.6505], ["O", 0.833, 0.2576, 0.7105], ["O", 0.4227, 0.5603, 0.79], ["O", 0.6545, 0.8103, 0.6461], ["O", 0.5716, 0.1677, 0.9109], ["O", 0.3889, 0.2643, 0.7577], ["O", 0.4833, 0.4881, 0.6471], ["O", 0.8419, 0.5961, 0.7681], ["Ga", 0.6573, 0.4716, 0.773], ["O", 0.6569, 0.6684, 0.6921], ["O", 0.656, 0.3255, 0.9623], ["O", 0.324, 0.9836, 0.7448], ["O", 0.6577, 0.7937, 0.9625], ["Zr", 0.8868, 0.4406, 0.7368], ["O", 0.5155, 0.0807, 0.6919], ["O", 0.0621, 0.5868, 0.7567], ["Ga", 0.1261, 0.902, 0.883], ["O", 0.3452, 0.7093, 0.7526], ["Zr", 0.526, 0.848, 0.9416], ["Zr", 0.5503, 0.8171, 0.8762], ["Zr", 0.478, 0.1738, 0.7276], ["O", 0.1631, 0.5035, 0.8041], ["O", 0.3544, 0.4985, 0.7104], ["Ga", 0.2332, 0.1558, 0.7832], ["O", 0.665, 0.9805, 0.9121], ["Zr", 0.3633, 0.8645, 0.6721], ["N", 0.1806, 0.7831, 0.7021], ["O", 0.5543, 0.1697, 0.8082], ["N", 0.8839, 0.3321, 0.7761], ["N", 0.3452, 0.1786, 0.9589], ["O", 0.0115, 0.9259, 0.6927], ["O", 0.1845, 0.3414, 0.8602], ["O", 0.2744, 0.1103, 0.7025], ["O", 0.3413, 0.6991, 0.961], ["O", 0.0333, 0.9326, 0.746], ["O", 0.1357, 0.3017, 0.6492], ["Ga", 0.4898, 0.3326, 0.6602], ["O", 0.597, 0.4589, 0.8102], ["Ga", 0.9376, 0.0687, 0.8816], ["Zr", 0.9869, 0.3182, 0.6762], ["O", 0.2585, 0.9324, 0.8543], ["Ga", 0.7707, 0.4664, 0.9358], ["Ga", 0.326, 0.6596, 0.7946], ["O", 0.3508, 0.3842, 0.9072], ["Ga", 0.7722, 0.9345, 0.8227], ["N", 0.3737, 0.8513, 0.8016], ["Ga", 0.3341, 0.3403, 0.9457], ["Ga", 0.0629, 0.3537, 0.8348], ["Ga", 0.525, 0.9925, 0.8234], ["Ga", 0.7476, 0.1703, 0.9174], ["O", 0.1732, 0.8128, 0.6468], ["O", 0.032, 0.9986, 0.9572], ["O", 0.6636, 0.3435, 0.747], ["O", 0.8809, 0.0856, 0.7529], ["Ga", 0.4916, 0.2779, 0.8268], ["O", 0.1765, 0.5132, 0.9104], ["O", 0.2759, 0.0099, 0.9095], ["Zr", 0.4639, 0.6344, 0.6778], ["O", 0.3837, 0.8143, 0.9099], ["O", 0.8671, 0.6956, 0.6495], ["Zr", 0.8142, 0.8433, 0.6713], ["Zr", 0.3656, 0.4408, 0.751], ["Ga", 0.7014, 0.181, 0.7832], ["Ga", 0.5104, 0.4018, 0.8872], ["O", 0.0546, 0.1928, 0.7002], ["O", 0.1846, 0.8418, 0.9599], ["Ga", 0.7394, 0.0749, 0.7271], ["O", 0.0549, 0.5028, 0.7032], ["N", 0.595, 0.0671, 0.7501], ["Ga", 0.961, 0.0286, 0.7246], ["O", 0.3085, 0.2371, 0.818], ["O", 0.7946, 0.6249, 0.9576], ["O", 0.5606, 0.707, 0.9117], ["O", 0.5795, 0.5366, 0.7459], ["O", 0.3248, 0.1855, 0.6453], ["Ga", 0.9952, 0.5116, 0.8013], ["Zr", 0.1919, 0.7015, 0.928], ["Ga", 0.5032, 0.1654, 0.9469], ["O", 0.0705, 0.7394, 0.9024], ["O", 0.4879, 0.4962, 0.9617], ["O", 0.5002, 0.9965, 0.6416], ["Ga", 0.1897, 0.0029, 0.9449]]}, "definitions": "The barrier for holes is the channel's valence edge less the insulator's, and that for electrons is the insulator's conduction edge less the channel's. By our own rule, the glass's valence edge passes over one filled level for every 20 anions, which in oxides usually puts it 0.2 to 0.7 eV under the highest, and with nitrogen can put it further. Its conduction edge passes over up to as many empty levels that are spread over fewer than ten atoms.", "run_times": ["r²SCAN and HSE06 on the channel's crystal (4 atoms): 11 s on 16 vCPUs (Intel Xeon).", "melt, quench and vibrations of the glass with PET-MAD, 6 runs (113 atoms): 1,336 to 2,490 s each on 4 vCPUs (AMD EPYC, Intel Xeon).", "r²SCAN relaxation of the glass in the DFT code, 6 runs (113 atoms): 384 to 1,225 s each on 16 vCPUs (Intel Xeon).", "levels of the glass in the DFT code, once with HSE06 and twice with dielectric-dependent PBE0, 6 runs (113 atoms): 429 to 1,126 s each on 16 vCPUs (Intel Xeon).", "melt and quench of the insulator on the channel with PET-MAD, 10 runs (295 atoms): 810 to 1,778 s each on 16 vCPUs (AMD EPYC, Intel Xeon).", "r²SCAN relaxation of the stack in the DFT code, 10 runs (385 atoms): 361 to 1,089 s each on 16 vCPUs (Intel Xeon)."]}